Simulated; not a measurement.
{"formula": "ZnFe2O4", "space_group": "Fd-3m", "property": "the optical frequencies, with the atoms that move in each", "method": {"name": "lattice dynamics at Γ, starting from the crystal as relaxed in revPBE+D3", "program": "our DFT code", "run_in": "revPBE+D3", "as_run": ["Our DFT code calculated the vibrations at Γ by perturbation theory in revPBE+D3, for the relaxed crystal, in its magnetic order and averaged over that order's domains."], "in_general": "The harmonic frequencies at the zone centre of the primitive cell are calculated in the ground state's own method and magnetic order, for a metal or an insulator. They leave out the longitudinal shift, anharmonicity and the rest of the zone, so they can't show that a crystal is stable. Against 15 or more crystals' measurements, r²SCAN's and HSE06's highest frequency was typically 2 or 3% off, more if soft. Our DFT code gives the force constants, or VASP the forces on displaced atoms, from which our own scripts take them. The scripts impose the crystal's symmetry and the acoustic sum rule, and find the modes."}, "notes": ["Our DFT code calculated the vibrations at Γ by perturbation theory in revPBE+D3, for the relaxed crystal, in its magnetic order and averaged over that order's domains."], "structure": {"origin_choice": 2, "cell": {"a": 8.466}, "sites": [["Zn", "8a", 0.125, 0.125, 0.125], ["Fe", "16d", 0.5, 0.5, 0.5], ["O", "32e", 0.2604, 0.2604, 0.2604]], "relaxed_in": "revPBE+D3", "starting_structure": "a measured one from the Crystallography Open Database"}, "values": {"lowest_optical_vibration_at_Γ_in_cm⁻¹": 90, "highest_vibration_at_Γ_without_the_longitudinal_shift_in_cm⁻¹": 608}, "notes_on_the_results": {"notes": ["Optical vibrations at Γ in cm⁻¹, each with the element that has the largest share of its kinetic energy: 90 (×3, 97% Fe), 140 (×3, 45% Fe), 165 (×3, 92% Zn), 176 (×2, 99% Fe), 258 (×3, 100% O), 275 (×3, 56% O), 308 (×3, 66% Fe), 309 (×2, 100% O), 319 (×3, 97% O), 359 (93% Fe), 378 (×3, 94% O), 445 (×2, 99% O), 482 (×3, 87% O), 502 (×3, 99% O), 599 (93% O), 608 (100% O). In a polar crystal these are the transverse frequencies.", "Each element's frequency in cm⁻¹, if one of its atoms moved in every primitive cell, all in step, with the other atoms held, as a root mean square over sites and directions: Zn 190, Fe 226 and O 395. The root mean square of all the frequencies at Γ, with the three acoustic ones as zero, is 330 cm⁻¹."]}, "run_times": {"this_calculation": ["Our DFT code, revPBE+D3 DFPT Γ-point phonons with their ground state (28 atoms, 150 k-points, spin-polarised): 1.8 h on 16 vCPUs (Intel Xeon)."]}}